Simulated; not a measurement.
{"formula": "Zr2GaBi3", "space_group": "P-4m2", "property": "plasma frequency and Fermi velocity", "method": {"name": "r²SCAN", "program": "The DFT code and BoltzTraP2 26.3.1", "known_error": "In our tests on 28 metals, its plasma frequencies missed the measured ones by 13% in the median and were mostly too high, most of all in the magnets Fe and FeSn, at 1.7 and 2.6 times the measured."}, "notes": ["BoltzTraP2 interpolated the bands from 324 irreducible k-points. The sums over the Fermi surface are at 300 K, without spin–orbit coupling. The plasma frequency is Drude's, unscreened. All electrons are taken to have one mean free path λ, which isn't calculated. Correlations that make electrons heavier are left out."], "structure": {"cell": {"a": 4.054, "c": 8.933}, "sites": [["Zr", "2g", 0, 0.5, 0.2582], ["Ga", "1a", 0, 0, 0], ["Bi", "1b", 0.5, 0.5, 0], ["Bi", "2g", 0, 0.5, 0.6186]], "relaxed_in": "r²SCAN", "starting_structure": "a calculated one from the Alexandria database"}, "values": {"plasma_frequency_eV": 3.82, "rms_fermi_velocity_1e5_m_per_s": 5.85, "resistivity_times_mean_free_path_1e-16_ohm_m2": 21.2, "lowest_plasma_frequency_eV": 2.09, "highest_plasma_frequency_eV": 4.44, "resistivity_times_mean_free_path_along_best_axis_1e-16_ohm_m2": 15.8, "resistivity_times_mean_free_path_along_worst_axis_1e-16_ohm_m2": 67.7}, "ground_state": {"method": "r²SCAN", "program": "dft", "energy_above_hull_meV_per_atom": 49, "magnetic_order": "none"}, "notes_on_the_results": {"notes": ["The plasma frequency is 4.44 eV in the ab plane and 2.09 along c, with a root mean square of 3.82. On their own k-mesh, these sums have 0.40 states per eV and atom at the Fermi level.", "The resistivity times λ is 15.8 × 10⁻¹⁶ Ω m² in the ab plane and 67.7 along c, with a harmonic mean of 21.2."]}, "run_times": {"this_property": ["r²SCAN single point with band energies, 2 runs (6 atoms, 294 k-points): 15 s (bands at 60 k-points) and 18 s (bands at 135 k-points) on 4 vCPUs (AMD EPYC).", "r²SCAN single point with band energies, 3 runs (6 atoms, 294 k-points): from 12 s (bands at 324 k-points) to 15 s (bands at 320 k-points) on 16 vCPUs (AMD EPYC), summing to 40 s.", "BoltzTraP2, band interpolation and Boltzmann transport, 3 runs (6 atoms, 3 bands): from 5 s (60 irreducible k-points) to 7 s (324 irreducible k-points) on 4 vCPUs (Intel Xeon), summing to 17 s.", "Together these used 14 vCPU-minutes."]}}